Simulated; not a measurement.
{"formula": "HfFe4Sb", "space_group": "F-43m", "property": "magnetic ground state among collinear orders", "method": {"name": "r²SCAN", "program": "dft", "known_error": "On metals of V to Ni other than oxides and halides in our tests, it told rightly whether a magnet has a net moment or is an antiferromagnet in 82 of 96, made strong magnets' net moments 14% too large on average, and gave moments to 13 of 22 that have no magnetic order. Its competing phases and elements may have used any of our builds. Put on one zero, their energies agreed within 0.13 meV per atom in nine of ten, but about one magnetic run in fifty ended in another state."}, "notes": ["The moments are spins alone, and a site's is that within a sphere whose radius is about 0.4 of its atom's shortest bond.", "The values with spin–orbit coupling rest on a further run, with no atom moved and the spins started along c. All the others leave it out.", "Moments that are too large can reverse the polarisation's sign, as they do in iron.", "r²SCAN puts the magnetic metals Cr, Fe and Co too low in energy beside many of their compounds, so one that has been made can seem unstable, most of all where that element is among its competing phases.", "In our tests r²SCAN made most magnetic metals' net moments too large, a few by over half. A weak moment can be several times too large, and even a large one may not be real."], "caution": "Some of these results are doubtful; see the notes after them.", "structure": {"cell": {"a": 7.039}, "sites": [["Hf", "4a", 0, 0, 0], ["Fe", "16e", 0.6257, 0.6257, 0.6257], ["Sb", "4c", 0.25, 0.25, 0.25]], "relaxed_in": "r²SCAN", "starting_structure": "a calculated one from the Alexandria database"}, "values": {"magnetic_order": "ferrimagnetic", "kind_of_order_is_decided_in_this_method": true, "net_moment_μB_per_formula_unit": 9.04, "magnetisation_T": 1.21, "site_moments_μB": {"Hf": -0.63, "Fe": 2.63}, "spin_polarisation_at_fermi_level_percent": -85, "with_spin_orbit": {"sizes_of_spin_moments_μB": {"Hf": 0.62, "Fe": 2.64}, "net_spin_moment_μB_per_formula_unit": 9.05}, "without_it_on_the_same_k_points": {"sizes_of_spin_moments_μB": {"Hf": 0.63, "Fe": 2.64}, "net_spin_moment_μB_per_formula_unit": 9.05}, "list_of_orders": [{"order": "parallel spins on Fe with Hf opposed", "energy_meV_per_magnetic_atom": 0}, {"order": "spins opposed in none of the Fe–Fe pairs at 2.47 Å and half at 2.50 Å", "energy_meV_per_magnetic_atom": 151}, {"order": "spins opposed in half of the Fe–Fe pairs at 2.47 Å and none at 2.50 Å", "energy_meV_per_magnetic_atom": 204}, {"order": "spins opposed in none of the Fe–Fe pairs at 2.47 Å and 2/3 at 2.50 Å", "energy_meV_per_magnetic_atom": 214}]}, "ground_state": {"method": "r²SCAN", "program": "dft", "energy_above_hull_meV_per_atom": 85}, "notes_on_the_results": {"notes": ["By their coarse meshes of k-points, the list's energies can be several meV off.", "The polarisation is averaged over about 0.1 eV, and is negative since it favours the minority spin.", "This is the lowest state found from nine collinear starts. The list's distances and energies, per Fe, are from rougher runs with fewer k-points, on the structure relaxed from parallel spins. With the two compared states relaxed and with the full k-points, the best other state whose large spins aren't parallel lies 135 meV per Fe higher. The list leaves out further states, from +273 up."]}}